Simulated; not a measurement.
{"formula": "Ba2TeSe5", "space_group": "Cm", "property": "Seebeck coefficient against doping and temperature", "of": {"carriers": "holes"}, "method": {"name": "Boltzmann equation at a constant relaxation time, on HSE06's bands with spin–orbit coupling, as our own script fitted them to its levels and r²SCAN's", "program": "The DFT code and BoltzTraP2 26.3.1", "known_error": "In our tests on 16 doped crystals with gaps under 1 eV in r²SCAN, it missed 66 measured coefficients by 20 μV/K in the median, and nine in ten by under 70."}, "notes": ["BoltzTraP2 interpolated the bands from 722 k-points that symmetry leaves distinct, and misses further points near the edges by about 2 meV.", "Each mass is that of one parabolic band with as many holes and the same conductivity or Seebeck coefficient. Those are of the holes alone, and count the undoped crystal's own among them.", "While one sign of carrier conducts, the coefficient depends on how the relaxation time changes with energy, and not on its length. The second set of values has scattering in proportion to the density of states, which in doped crystals missed measurements by more, nearly always falling short, and sometimes had the wrong sign.", "The highest power factor is sought among the dopings of 10¹⁷ to 10²¹ per cm³ that give the coefficient the carriers' own sign, and leave the Fermi level within 0.5 eV of the gap.", "Doping only moves the Fermi level in the static crystal's bands, which is crude at 10²¹ per cm³. Phonon drag and polarons are left out, and whether the crystal can be so doped or so heated isn't calculated.", "The remaining notes are on the crystal's structure and ground state.", "Without spin–orbit coupling, a narrow gap in r²SCAN+rVV10 of a compound of Sb, Te, Hg or Tl can be too wide as well as too narrow."], "caution": "Some of these results are doubtful; see the notes after them.", "values": {"net_doping_per_cm3": [1e+18, 1e+19, 1e+20, 1e+21], "seebeck_coefficient_microvolt_per_K": {"300 K": [482, 291, 134, 41], "600 K": [604, 407, 222, 79], "900 K": [613, 471, 279, 113]}, "seebeck_coefficient_with_scattering_by_density_of_states_microvolt_per_K": {"300 K": [382, 196, 53, 10], "600 K": [502, 306, 129, 20], "900 K": [414, 375, 188, 42]}, "seebeck_coefficient_by_axis_microvolt_per_K": {"best conducting": {"300 K": [476, 284, 124, 37], "600 K": [592, 395, 211, 73], "900 K": [604, 460, 268, 105]}, "second": {"300 K": [491, 300, 145, 43], "600 K": [616, 419, 233, 82], "900 K": [620, 480, 287, 116]}, "third": {"300 K": [538, 352, 204, 55], "600 K": [677, 479, 285, 117], "900 K": [657, 536, 340, 161]}}, "conductivity_over_relaxation_time_1e18_per_ohm_m_s": {"300 K": [0.099, 0.98, 8.7, 54], "600 K": [0.077, 0.77, 7.1, 48], "900 K": [0.064, 0.6, 5.7, 42]}, "conductivity_over_relaxation_time_by_axis_1e18_per_ohm_m_s": {"best conducting": {"300 K": [0.18, 1.8, 15, 81], "600 K": [0.13, 1.3, 12, 73], "900 K": [0.1, 0.98, 9.2, 63]}, "second": {"300 K": [0.11, 1.1, 10, 74], "600 K": [0.094, 0.93, 8.9, 66], "900 K": [0.081, 0.77, 7.4, 57]}, "third": {"300 K": [0.0035, 0.035, 0.45, 5.8], "600 K": [0.0049, 0.049, 0.53, 5.7], "900 K": [0.0057, 0.053, 0.54, 5.4]}}, "undoped_seebeck_coefficient_microvolt_per_K": {"600 K": -76, "900 K": -123}, "undoped_seebeck_coefficient_with_scattering_by_density_of_states_microvolt_per_K": {"600 K": -573, "900 K": -426}, "undoped_seebeck_coefficient_by_axis_microvolt_per_K": {"best conducting": {"600 K": -64, "900 K": -105}, "second": {"600 K": -68, "900 K": -139}, "third": {"600 K": -397, "900 K": -206}}, "undoped_conductivity_over_relaxation_time_1e18_per_ohm_m_s": {"600 K": 0.00048, "900 K": 0.024}, "undoped_conductivity_over_relaxation_time_by_axis_1e18_per_ohm_m_s": {"best conducting": {"600 K": 0.00082, "900 K": 0.038}, "second": {"600 K": 0.00057, "900 K": 0.031}, "third": {"600 K": 4.8e-05, "900 K": 0.0026}}, "undoped_carriers_of_each_sign_per_cm3": {"600 K": 2700000000000000.0, "900 K": 1.6e+17}, "fermi_level_below_the_valence_band_top_eV": {"300 K": [-0.07, -0.01, 0.08, 0.25], "600 K": [-0.22, -0.1, 0.03, 0.23], "900 K": [-0.4, -0.22, -0.04, 0.2]}, "conductivity_mass_in_electron_masses": {"300 K": [0.29, 0.29, 0.32, 0.52], "600 K": [0.37, 0.37, 0.39, 0.58], "900 K": [0.47, 0.47, 0.49, 0.67]}, "seebeck_mass_in_electron_masses": {"300 K": [0.92, 0.95, 1.1, 1.4], "600 K": [1.2, 1.2, 1.3, 1.4], "900 K": [1.3, 1.3, 1.3, 1.4]}, "highest_power_factor_over_relaxation_time_1e10_W_per_m_K2_s": {"300 K": 16, "600 K": 41, "900 K": 61}, "doping_at_that_power_factor_per_cm3": {"300 K": 2e+20, "600 K": 3e+20, "900 K": 4e+20}, "seebeck_coefficient_at_that_power_factor_microvolt_per_K": {"300 K": 103, "600 K": 149, "900 K": 166}, "gap_of_these_bands_eV": 0.99}, "structure": {"cell": {"a": 11.495, "b": 7.514, "c": 7.654, "beta": 131.79}, "sites": [["Ba", "2a", 0, 0, 0], ["Ba", "2a", 0.5001, 0, 0.4848], ["Te", "2a", 0.1786, 0, 0.7179], ["Se", "2a", 0.6748, 0, 0.2388], ["Se", "4b", 0.2477, 0.257, 0.9993], ["Se", "4b", 0.2557, 0.2514, 0.5007]], "relaxed_in": "r²SCAN+rVV10", "starting_structure": "a calculated one from the Alexandria database"}, "ground_state": {"method": "r²SCAN+rVV10", "program": "dft", "energy_above_hull_meV_per_atom": 30, "magnetic_order": "none"}, "notes_on_the_results": {"notes": ["The bands are r²SCAN's, corrected by a fit to HSE06's own levels at 49 k-points. Near the edges the fit misses a point that is left out of it by about 8 meV, on average.", "The bands have a gap of 0.99 eV, against a gap of 0.62 eV in r²SCAN with spin–orbit coupling. HSE06 was made self-consistent on a thin k-mesh, which can widen a narrow gap by about 0.05 eV.", "Within 0.3 eV of their top, the valence bands have maxima at a point near k = (0.03, 0.03, 0) (one valley, in one spin–orbit branch) and at the zone-boundary point k = (0.5, 0.5, −0.5) (2 valleys, 0.09 eV lower). Here k is in the reciprocal axes of the conventional cell. Valleys with a barrier of under 15 meV between them count as one. Where the coupling parts the spins, a valley that is named for a point may lie beside it.", "The undoped crystal's own electrons and holes change the coefficient by 10 μV/K or more up to 10¹⁸ per cm³ at 900 K, and the second set's often at heavier doping and lower temperature too. Those values hang on the gap, and on giving electrons and holes the same relaxation time.", "The undoped values hang on the gap, and the coefficient above all on the assumption that electrons and holes have the same relaxation time. At 600 K they hold only for a perfect crystal, since a real one's defects can outnumber so few carriers. At 300 K the gap is too wide for the sums to give them.", "The values without an axis are for grains of all orientations side by side. In so low a symmetry the axes are the conductivity's principal ones, which are found anew at each doping and temperature. It can conduct under 5% as well along the third as it does at best, so the coefficient there is of little use, and a few carriers of the other sign can set it."]}, "run_times": {"this_property": ["r²SCAN single point, 2 runs (8 atoms): 17 s (36 k-points) and 40 s (180 k-points) on 4 vCPUs (AMD EPYC).", "r²SCAN single point with band energies (8 atoms, 100 k-points, bands at 171 k-points): 21 s on 16 vCPUs (AMD EPYC).", "r²SCAN single point with band energies, 3 runs (8 atoms, 100 k-points): from 17 s (bands at 6 k-points) to 27 s (bands at 28 k-points) on 4 vCPUs (AMD EPYC), summing to 67 s.", "r²SCAN+SOC single point with band energies, 12 runs (8 atoms, 72 k-points): from 21 s (bands at 7 k-points) to 1.8 min (bands at 124 k-points) on 16 vCPUs, summing to 11 min.", "Gaussian-process model of a hybrid's correction to the bands, 4 runs: 4 s each on 4 vCPUs (AMD EPYC), summing to 16 s.", "HSE06+SOC single point with band energies, 3 runs (8 atoms, 16 k-points, light settings): from 85 s to 4.0 min (both of those: bands at 12 k-points) on 16 vCPUs, summing to 8.6 min.", "BoltzTraP2, band interpolation and Boltzmann transport (8 atoms, 12 bands, 722 irreducible k-points): 33 s on 4 vCPUs (AMD EPYC).", "BoltzTraP2, band interpolation and search for valleys (8 atoms, 12 bands, 722 irreducible k-points): 30 s on 4 vCPUs (AMD EPYC).", "Together these used 5.6 vCPU-hours."]}}